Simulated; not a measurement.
{"formula": "CoNi4Ru", "space_group": "C2/m", "property": "magnetocrystalline anisotropy and orbital moments", "method": {"name": "r²SCAN with spin–orbit coupling, in the projected form, by second variation, summed by tetrahedra, without the spins' canting", "program": "dft", "known_error": "On 20 ferromagnetic metals in our tests, given their measured structures and orders, it had the measured easy direction for 16 and the anisotropy constant within a factor of two for 10, but another order can reverse its sign. r²SCAN has no unique form for spins that can tilt. On 60 random magnets with small cells, in the DFT code but with smearing, older PAW data and coarser k-meshes, the spin–orbit part in its multicollinear form, which we trust less, differed from the projected form's by a median of 21%, and had the other sign for 6."}, "notes": ["The anisotropy is for 0 K, and includes the dipolar energy. We haven't tested the orbital moments against measurements.", "An element's sites are numbered as they come in the structure.", "The remaining notes are on the crystal's structure and ground state.", "r²SCAN puts the magnetic metals Cr, Fe and Co too low in energy beside many of their compounds, so one that has been made can seem unstable, most of all where that element is among its competing phases.", "r²SCAN can give a metal moments that are too large, or that the real one lacks, and can choose the wrong order."], "caution": "Some of these results are doubtful; see the notes after them.", "values": {"anisotropy_constant_MJ_per_m3": 0.031, "anisotropy_energy_meV_per_magnetic_atom": 0.0022, "easy_axis": "[0.22 0 1]", "hard_axis": "[1 0 −0.06]", "direction_is_clear_of_the_k_point_error": false, "spin_magnetisation_T": 1.11, "orbital_moments_μB": {"spins along [0.22 0 1]": {"Co": 0.066, "Ni1": 0.052, "Ni2": 0.046, "Ru": 0.036}, "spins along b": {"Co": 0.081, "Ni1": 0.054, "Ni2": 0.046, "Ru": 0.05}}}, "structure": {"cell": {"a": 7.913, "b": 3.585, "c": 5.018, "beta": 108.52}, "sites": [["Co", "2a", 0, 0, 0], ["Ni", "4i", 0.3299, 0, 0.1608], ["Ni", "4i", 0.3353, 0, 0.673], ["Ru", "2c", 0, 0, 0.5]], "relaxed_in": "r²SCAN", "starting_structure": "a calculated one from the Alexandria database"}, "ground_state": {"method": "r²SCAN", "program": "dft", "energy_above_hull_meV_per_atom": 65, "magnetic_order": "ferromagnetic"}, "notes_on_the_results": {"notes": ["Spin–orbit coupling is added to the collinear state by second variation. In r²SCAN the spin moments within atomic spheres are Co 2.09, Ni1 0.85, Ni2 0.78, Ru 1.45 μB. The magnetic atoms are taken to be those of Co, Ni1, Ni2 and Ru.", "The easiest direction comes out as [0.22 0 1]. Spins along b cost 0.0022 meV per magnetic atom more, and along [1 0 −0.06], the hardest, 0.0263. The barrier between the first two is K = 0.031 MJ/m³, to within about 0.050 from the k-points and how they are summed. K is too near its error, so which direction is easier isn't settled.", "In meV per magnetic atom, the energy along b less that along [0.22 0 1] is made of −0.0066 from spin–orbit coupling in second variation with smearing, +0.0070 from removing the smearing and +0.0017 from the dipolar fields between the atoms (without a sample's shape). Half the change in each element's spin–orbit energy is Co −0.0588, Ni +0.0433, Ru +0.0130. That splits what two elements cause together equally between them, and would add up to the first part if second order were exact. The shares leave out what removing the smearing adds, so they are at best a rough guide to which element causes the anisotropy.", "Orbital moments are means over a site's atoms, projected on orthogonalised (Löwdin) atomic orbitals, in second variation, and positive where parallel to the atom's spin.", "The anisotropy field 2|K|/M would be 0.069 T and the hardness 0.18, but no field, magnetic hardness or energy product is given as a value, since K's sign isn't settled.", "The elements' parts nearly cancel, so second variation may be far off a self-consistent result.", "The dipolar part is summed over the spin density of the run without spin–orbit coupling. It leaves out each atom's field on itself, taking an atom to be all the points that lie nearest to it. With touching spheres as the atoms, it would be +0.0018 meV per magnetic atom, in place of +0.0017.", "In its projected form, r²SCAN sees the spin density only along the direction that is being tested, so a tilt of the spins away from that direction has no exchange field. Symmetry lets the spins cant when they lie along some of these directions. The projected form leaves out the energy of that canting, which can exceed the whole anisotropy, and reverse its sign.", "The finest k-mesh has 15,552 points. The directions' energies are summed on it by tetrahedra, which have no smearing but converge more slowly with the k-mesh. The density, the spin and orbital moments and the elements' shares have a Gaussian smearing of 0.1 eV. The PAW data and the cutoff, of 561 eV, are the defaults of the DFT code.", "The remaining notes are on the crystal's structure and ground state.", "The ground state leaves out spin–orbit coupling, which is strong on Ru, and can change or remove the moments, and with them the order and any gap."]}, "run_times": {"this_property": ["r²SCAN single point (6 atoms, 576 k-points, spin-polarised): 44 s on 4 vCPUs (Intel Xeon).", "NumPy and SciPy, dipolar sum over the spin density: 5 s on 4 vCPUs (Intel Xeon).", "r²SCAN single point with force-theorem magnetic anisotropy, continued from the converged state, 2 runs (6 atoms, 576 k-points, spin-polarised): 8.7 min (4,608-point k-mesh for the non-self-consistent bands) and 21 min (15,552-point k-mesh for the non-self-consistent bands) on 4 vCPUs (Intel Xeon).", "Together these used 2.1 vCPU-hours."]}}